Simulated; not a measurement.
{"step": "AlI* → Al* + I*", "face": "γ-TiAl(110)", "about": "Part of a network of reactions for the thermal atomic layer deposition of TiAl on itself. The slab was cut from the crystal at rev-vdW-DF2's lattice (a = 2.808, c = 4.064 Å), and is 8.4 Å thick, with its lowest 57% of atoms held and Al outermost. Its indices are those of the usual four-atom cell, whose a is √2 times that one. In rev-vdW-DF2 it had the lowest surface energy, by only 1 to 3%, of 8 endings of 5 low-index faces that aren't polar, each in its smallest cell, at chemical potentials midway between those of the film's equilibria with its two neighbouring solids. In rev-vdW-DF2's tests of this slab with Cl, CO and an adatom, a finer k-mesh than the energies' moved an energy of adsorption by up to 0.02 eV (1.3%), a wider cell (where the site was the same) by 0.02 eV (1.4%), and more held layers by 0.09 eV (6.0%), where the percentages are of those energies' mean size. The film is taken to be this form of the crystal, though it may grow in another, or be amorphous. The clean slab has no moment in rev-vdW-DF2, but r²SCAN+rVV10 has a magnetic state that is 5 meV an atom lower, which isn't used.", "method": "Plane-wave PAW DFT in our DFT code. rev-vdW-DF2 made the structures and vibrations, from starts that learned potentials proposed, and r²SCAN+rVV10, optB88-vdW and RPBE are single points on those structures. optB88-vdW is close kin to rev-vdW-DF2, so their agreement shows little, and RPBE has no dispersion, so it binds large fragments too weakly. A star marks what is adsorbed. Each fragment is alone in its cell on a clean face, where a film that grows is crowded and rough. Energies are electronic, with no zero-point energy unless they say so. The slab is Al48Ti36, with its lowest 48 atoms held, in a cell of 1.37 nm² by 25 Å, with a dipole correction. Its k-mesh is 2×2 shifted for structures and 3×3 for energies, which are extrapolated from a Gaussian smearing of 0.2 eV. Each energy had a search for lower electronic states. rev-vdW-DF2's also tested for a magnet, and the other methods have spin only where it found one. Wavenumbers are with the slab held still, so by the reduced mass the stretch of a bond to one of its atoms is too low, by up to about half where that atom is much the lighter. Reactants and products are each at their lowest found, and apart, from runs that aren't among those timed here. Free molecules and solids were relaxed in rev-vdW-DF2 too, in cells and meshes of their own, and each method has one cutoff for them and the slab. Atoms count as bonded within 1.22 times the sum of their covalent radii plus 0.1 Å, and hollows of different stacking aren't told apart.", "search": "The learned potential PET-MAD began 18 scans and 40 guesses with the bonds half made, and refined the lowest, which it also tried at 24 other places. Another learned potential climbed from 32 copies of the lowest tops. DFT tried 2 of the lowest paths, and a lower one may exist. Moves between sites and conformers are taken to be faster than the step. One calculator jumped between all these structures, which is the likely cause of any warning on its trajectory's energy.", "known_errors": ["Against 15 barriers of small molecules on Ru, Rh, Ir and NiAl, derived from measurements (three are those of functionals that match molecular beams, one of them RPBE), the mean absolute error was 0.41 eV (46% of the mean size) in rev-vdW-DF2, 0.50 (55%) in r²SCAN+rVV10, 0.35 (39%) in optB88-vdW and 0.16 (18%) in RPBE. On average rev-vdW-DF2 put the 7 from the gas 0.56 eV (77%) too low, the 5 splittings on the surface 0.29 eV (31%) too low and the 3 recombinations 0.28 eV (22%) too high. In rev-vdW-DF2, 29 differences between them of over 0.2 eV (0.87 on average) were 58% off, and 86% had the right sign. So rev-vdW-DF2 missed our pass mark (0.2 eV and 25%, with differences under 50% off and 85% right in sign). RPBE met it. Trends between faces are barely tested. No measured case had a halogen, a precursor or a large ligand, or was on Mo or a silicide.", "In all 26 whole reactions that were checked against tabulated enthalpies (of metal halides, carbonyls and RuO₄), all four methods put the way from the gaseous precursor to the film too far uphill, by a mean 1.6 to 1.9 eV a molecule (47% to 57% of the mean size). Their spread doesn't show this error, and how it's shared among the steps is unknown.", "A random 162 steps were searched again on PET-MAD alone, about three times as hard and from another seed. In rev-vdW-DF2 its top was over 0.1 eV lower (about 14% of a typical barrier) in 24, and that much higher in 11. Only 10 of the lower ones were converged saddles that lead to the products, and those were at most 0.5 eV lower.", "As a test of the program alone, VASP made r²SCAN+rVV10 single points on the same structures for 1099 steps of smaller fragments without spin. Its barriers differed from our DFT code's by a mean 0.004 eV (0.6% of their mean size), and by at most 0.03."], "outcome": "The top is a saddle that was converged on DFT's forces, with a negative curvature along its mode. DFT relaxations from its two sides gave the structures before and after it. Those could stop at 0.05 eV/Å, so either may be a shelf and no true minimum.", "top_above_the_reactants_eV": {"rev-vdW-DF2": 0.77, "r²SCAN+rVV10": 0.95, "optB88-vdW": 0.77, "RPBE": 0.83, "range": "0.18 eV, 22% of their mean size (0.18 eV without RPBE)"}, "top_above_the_free_molecule_eV": {"rev-vdW-DF2": -1.7, "r²SCAN+rVV10": -2.0, "optB88-vdW": -1.62, "RPBE": -1.28, "range": "0.72 eV, 44% of their mean size (0.38 eV without RPBE)", "signs": "agree"}, "reaction_energy_eV": {"rev-vdW-DF2": 0.74, "r²SCAN+rVV10": 0.89, "optB88-vdW": 0.74, "RPBE": 0.85, "range": "0.15 eV, 19% of their mean size (0.15 eV without RPBE)", "signs": "agree"}, "rates": {"about": "By transition-state theory, at kT/h over the highest in free energy of the top and the two sides, with no tunnelling, diffusion or count of equivalent paths. Where two fragments meet, a constant is per site, and is to be multiplied by both coverages. The adsorbate's atoms vibrate harmonically on a rigid slab, with imaginary modes and those under 50 cm⁻¹ raised to that, which understates the entropy of what is loosely bound.", "°C": [200, 300, 400], "forward": {"rev-vdW-DF2_zero_point_change_to_the_top_eV": -0.02, "rev-vdW-DF2_prefactor_over_the_top_at_300_°C_per_s": "3.4e+12", "log10_rate_constant_per_s": {"rev-vdW-DF2": [4.5, 5.9, 6.9], "r²SCAN+rVV10": [2.6, 4.3, 5.6], "optB88-vdW": [4.4, 5.9, 6.9], "RPBE": [3.9, 5.4, 6.5], "range": [1.9, 1.6, 1.3], "range_without_RPBE": [1.9, 1.6, 1.3]}}, "backward": {"rev-vdW-DF2_zero_point_change_to_the_top_eV": 0.0, "rev-vdW-DF2_prefactor_over_the_top_at_300_°C_per_s": "1.8e+12", "log10_rate_constant_per_s": {"rev-vdW-DF2": [12.0, 12.1, 12.1], "r²SCAN+rVV10": [11.7, 11.8, 11.9], "optB88-vdW": [12.0, 12.0, 12.1], "RPBE": [12.5, 12.5, 12.4], "range": [0.8, 0.7, 0.5], "range_without_RPBE": [0.3, 0.3, 0.2]}}, "from_the_gas": {"about": "Of an ideal gas that is trapped at every collision, and then either leaves or takes this step, on 15 sites a nm².", "collisions_per_site_and_s_at_10_Pa": [6500.0, 5900.0, 5500.0], "log10_chance_per_collision": {"rev-vdW-DF2": [0.0, 0.0, 0.0], "r²SCAN+rVV10": [0.0, 0.0, 0.0], "optB88-vdW": [0.0, 0.0, 0.0], "RPBE": [0.0, 0.0, 0.0], "range": [0.0, 0.0, 0.0], "range_without_RPBE": [0.0, 0.0, 0.0]}}}, "in_rev-vdW-DF2": {"apart": {"AlI*": "Al to 4 Al and 1 Ti", "Al*": "Al to 4 Al and 1 Ti", "I*": "I to 2 Al"}, "along_the_path": {"before": {"eV_against_the_top_on_the_structures_mesh": -0.73, "parting_Al1–I2_Å": 2.51, "bonded": "Al to 4 Al and 1 Ti"}, "top": {"eV_against_the_top_on_the_structures_mesh": 0.0, "parting_Al1–I2_Å": 3.29, "bonded": "Al to 4 Al and 1 Ti; I to 2 Al"}, "after": {"eV_against_the_top_on_the_structures_mesh": -0.05, "parting_Al1–I2_Å": 4.07, "bonded": "Al to 4 Al and 2 Ti; I to 2 Al"}}, "at_the_top": {"bonds_to_the_slab_Å": {"Al1–Ti(s)": [2.65], "Al1–Al(s)": [2.77, 2.82, 2.83, 2.84], "I2–Al(s)": [2.81, 3.06]}, "bader_charge_e": -0.72, "bader_charges_e": {"Al1": -0.06, "I2": -0.66}, "work_function_eV": {"clean": 4.29, "with_it": 4.5}, "d_band_centre_of_the_bonded_atoms_when_clean_eV": 1.13, "moment_of_the_cell_μB": 0.9, "largest_move_of_a_slab_atom_Å": 0.14, "wavenumbers_cm-1": "43i 26 64 97 187 194", "structure_Å": "Al1 0.00 0.00 1.23; I2 1.74 -2.45 2.57; Ti(s) 0.06 0.05 -1.42; Al(s) -2.11 -1.34 0.02; Al(s) 2.18 -1.33 0.04; Al(s) -2.11 1.44 0.00; Al(s) 2.12 1.45 0.02; Al(s) 2.06 -4.16 0.05"}}, "notes": ["No barrier was sought between the gas and its adsorbed state."], "doubts": ["Some of these results are doubtful; see the notes after them."], "notes_on_the_results": {"doubts": ["The top has a moment, but r²SCAN+rVV10 would make the whole slab a magnet. So that method ran without spin, and its energy includes rev-vdW-DF2's change with spin, of -0.02 eV.", "The top has a moment in RPBE that differs from rev-vdW-DF2's by over 2 μB, so that energy may include the slab's own magnetism."]}, "run_times": ["a search for a fragment's poses with the learned potential PET-MAD (86 atoms): 168 s on 16 vCPUs (AMD EPYC).", "a search for a step's saddles with the learned potential PET-MAD (86 atoms): 480 s on 16 vCPUs (AMD EPYC).", "rev-vdW-DF2 search for a saddle and its ends in our DFT code, with the learned potential PET-MAD choosing the steps, 2 runs (86 atoms): 265 to 350 s each on 16 vCPUs (AMD EPYC).", "rev-vdW-DF2 relaxation of a slab in our DFT code (84 atoms): 24 s on 16 vCPUs (AMD EPYC).", "rev-vdW-DF2 single point on a slab in our DFT code, with a search for lower electronic states, 4 runs (84 to 86 atoms): 22 to 1,283 s each on 16 vCPUs (AMD EPYC, Intel Xeon).", "r²SCAN+rVV10 single point on a slab in our DFT code, with a search for lower electronic states, 2 runs (84 to 86 atoms): 85 to 135 s each on 16 vCPUs (AMD EPYC).", "optB88-vdW single point on a slab in our DFT code, with a search for lower electronic states, 2 runs (84 to 86 atoms): 35 to 446 s each on 16 vCPUs (AMD EPYC, Intel Xeon).", "RPBE single point on a slab in our DFT code, with a search for lower electronic states, 2 runs (84 to 86 atoms): 26 to 353 s each on 16 vCPUs (AMD EPYC).", "searches for saddles and their ends with a learned potential, and not DFT (86 atoms): 28 s on one shared H100.", "rev-vdW-DF2 force constants of an adsorbate by finite differences in our DFT code (86 atoms): 159 s on 16 vCPUs (AMD EPYC)."]}